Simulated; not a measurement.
{"formula": "BaTe2F10", "space_group": "C2/c", "property": "point defect", "of": {"defect": "interstitial F"}, "method": {"name": "DD-RSH-CAM supercell at one k-point, with the atoms held where r²SCAN+rVV10 left them after a search in PBEsol, and corrected for its size", "program": "VASP 6.6.1, with our DFT code for the band gap and the permittivities, and pydefect 0.10.1 for the correction"}, "notes": ["Charges from +1 to −1 were calculated, in a supercell of 78 atoms whose images lie 10.0 Å apart. There, at one mean-value k-point, away from Γ, VASP relaxed nine defect structures with PBEsol, and then, with r²SCAN+rVV10, the best at each charge that the defect held. A relaxation stops, often at its first step in the second functional, once it is predicted to gain under 4 meV more in the first or 8 meV in the second, and that gain is counted. One that runs out of steps may have up to 50 meV left. The size correction (after Kumagai and Oba) uses a static permittivity of 6.4 to 10.0 by axis.", "VASP then ran DD-RSH-CAM on four of the defect's structures and on the perfect cell, with the atoms held. Those are the states that were stable in r²SCAN or might become so, and the hybrid hasn't tested any other charge. The valence-band top is the perfect cell's highest level, moved by r²SCAN's step from its k-point to the true top, and the gap of 9.1 eV is DD-RSH-CAM's by our DFT code. These values leave out spin–orbit coupling, which narrows the ground state's gap by 0.10 eV. DD-RSH-CAM's share of exact exchange falls from 100% at short range to 39% at long range, which is the inverse of the crystal's electronic permittivity, and is half way between at 0.3 Å.", "Each charge's spin was chosen at a k-point that splits degenerate levels, and in PBEsol unless another came close there, so a higher one may be the true one. Only its likeliest places were calculated, so a lower one may have been missed. Only the nearest neighbours are listed, so longer bonds may be left out.", "The remaining notes are on the crystal's structure and ground state.", "The gap of a halide in r²SCAN+rVV10 is typically 25 to 35% too narrow, by our tests."], "caution": "Some of these results are doubtful; see the notes after them.", "values": {"host_band_gap_eV": 9.07, "stable_charges": [1, 0, -1], "transition_levels": [{"charges": "+1/0", "above_valence_band_eV": 3.86, "below_conduction_band_eV": 5.22}, {"charges": "0/-1", "above_valence_band_eV": 4.22, "below_conduction_band_eV": 4.85}]}, "structure": {"cell": {"a": 17.112, "b": 4.816, "c": 9.992, "beta": 111.54}, "sites": [["Ba", "4e", 0, 0.04, 0.25], ["Te", "8f", 0.1606, 0.452, 0.5642], ["F", "8f", 0.061, 0.2538, 0.555], ["F", "8f", 0.0737, 0.4389, 0.8695], ["F", "8f", 0.1094, 0.2747, 0.1522], ["F", "8f", 0.1676, 0.0968, 0.4625], ["F", "8f", 0.2024, 0.2612, 0.7485]], "relaxed_in": "r²SCAN+rVV10", "starting_structure": "a calculated one from the Materials Project"}, "ground_state": {"method": "r²SCAN+rVV10", "program": "our DFT code", "energy_above_hull_meV_per_atom": 0, "magnetic_order": "none"}, "notes_on_the_results": {"notes": ["As the Fermi level rises through the gap, the defect's charge goes from +1 to 0, then −1. (+1/0) lies 3.86 eV above the valence-band top and 5.22 eV below the conduction-band bottom. (0/−1) lies 4.22 eV above the valence-band top and 4.85 eV below the conduction-band bottom.", "Counting from the valence-band top, the study from r²SCAN+rVV10's energies, in HSE06's gap of 6.6 eV, has (+1/0) unsettled at 1.17 eV; (0/−1) at 3.12 eV. That puts (0/−1) 3.44 eV below HSE06's conduction-band bottom. That study's energy at a charge of 0 isn't plain r²SCAN's, whose self-interaction tends to spread a carrier. The trapped hole's energy is taken from its orbital, as calculated in the same structure without that carrier.", "At a charge of −1, it has 1 Te at 1.98 Å. At a charge of 0, with one unpaired electron and 85% of the atoms' spin on one Te and three F, it has 1 Te at 1.92 Å. At a charge of +1, it has 1 Te at 1.85 Å, and one F atom has moved 1.5 Å off its site.", "At a charge of −1, DD-RSH-CAM leaves a force of 2.2 eV/Å, net of any in the perfect cell, on an atom, so that state might gain up to some tenths of an eV by relaxing. With self-interaction taken out, the study in r²SCAN traps a hole 3.12 eV from the valence-band top, at a charge of 0. Methods can differ by half an eV or more on such a carrier, even on one structure.", "In the study in r²SCAN, the last hole at a charge of +1 is bound hardly more deeply, if at all, than one that traps itself in the perfect crystal, which gains 1.22 eV with its self-interaction avoided. So it may belong or pass to the host, and that charge may not be stable. In our tests on seven alkali halides, DD-RSH-CAM's gap was within 0.45 eV of the measured one in five, and 0.8 and 1.3 eV too wide in the two fluorides. So this gap may be too wide, and levels may lie nearer one edge or both than is given."], "on_the_method": {"known_error": "This sort of defect wasn't checked systematically, but donors' levels deeper than 0.1 eV were 0.4 eV from measured ones on average, and anion vacancies' 0.2 eV."}}, "run_times": {"this_property": ["Our DFT code, r²SCAN DFPT permittivity and Born charges with their ground state (26 atoms, 30 k-points, further k-points of its own for the field's response): 19 s on 16 vCPUs (AMD EPYC).", "Our DFT code, RPA@r²SCAN dielectric matrix at one q-point with its ground state (26 atoms, 3 k-points, 1,598 empty bands, 150 eV screening cutoff): 46 s on 16 vCPUs (AMD EPYC).", "Our DFT code, DD-RSH-CAM single point (26 atoms, 16 k-points): 1.9 min on 16 vCPUs (AMD EPYC).", "Our DFT code, DD-RSH-CAM's screened stand-in single point with band energies (26 atoms, 16 k-points, bands at 4 k-points): 2.5 min on 16 vCPUs (AMD EPYC).", "Our DFT code, r²SCAN single point (26 atoms, 30 k-points): 13 s on 4 vCPUs (AMD EPYC).", "Our DFT code, r²SCAN single point (26 atoms, 108 k-points): 18 s on 16 vCPUs (AMD EPYC).", "Our DFT code, r²SCAN single point with band energies, 3 runs (26 atoms, 30 k-points): from 12 s (bands at 33 k-points) to 14 s (bands at 67 k-points) on 16 vCPUs (AMD EPYC), summing to 39 s.", "Our DFT code, HSE06 single point with band energies (26 atoms, 16 k-points, bands at 4 k-points): 2.2 min on 16 vCPUs (AMD EPYC).", "Our DFT code, r²SCAN single point with band energies (26 atoms, 60 k-points, bands at 4 k-points): 23 s on 4 vCPUs (Intel Xeon 6975P-C).", "Our DFT code, r²SCAN DFPT Γ-point phonons, permittivity and Born charges with their ground state (26 atoms, 30 k-points, further k-points of its own for the field's response): 77 s on 16 vCPUs (AMD EPYC).", "pydefect, finite-size charge corrections, 17 runs: 2 to 4 s each on 4 vCPUs, summing to 43 s.", "Its runs, timed or not, include those on the perfect crystal, and the semilocal search for the defect's structures."]}}